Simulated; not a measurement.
{"defect": "interstitial Ti", "place": "1.0 Å into the Si from interface 1, Si(001) under SiO₂", "stack": "SiO₂ on Si(001) (model 2)", "series": ["an interstitial at one place by the interface (at atom O238) in a stack of SiO₂ on Si(001) (model 2), by its element"], "model": "The clean cell has 257 atoms and is 12.2 × 12.2 Å in the plane. It repeats 18 Å of Si and 12 Å of amorphous SiO₂, with no vacuum. In the plane the Si has r²SCAN's lattice constant (a = 5.444 Å). The film is one small, fully bonded network of about 2.2 g/cm³, which stands in for the glass. The channel's atoms with one, two and three bonds to O number 5, 4 and 3 at interface 1, and 3, 4 and 5 at interface 2. The cell is one of 48 networks that were annealed by switching bonds under a model of springs, with six H atoms on chosen sorts of site. The learned potential PET-MAD relaxed the lowest, and r²SCAN chose among eight for a low energy, a clean gap, a small field in the channel and a usual density. The cell was aged until 47 anneals and pushes with PET-MAD proposed nothing that r²SCAN put 0.01 eV lower. r²SCAN then relaxed its atoms and its period. A real interface has many local structures, and this is only one.", "method": "Plane-wave PAW DFT in our DFT code, with waves that fade out about a cutoff of 510 eV and end at 561, the one k-point (¼, ¼, ¼) and 0.01 eV of Gaussian smearing. The meta-GGA r²SCAN and the screened hybrid HSE06 each relaxed all the atoms, at a fixed lattice. The learned potential PET-MAD, which knows no charge, relaxed 80 starts near this site and proposed 32 forms. Rough neutral single points, and then the relaxed states' orbitals, suggested which charges could be stable with the Fermi level between about -1.6 and 2.7 eV on HSE06's scale below. No charge past ±4 was tried, nor past ±2 in a cell that differs from the clean one only by an O atom or an added H. r²SCAN relaxed the likeliest forms, and some that were built by rule, with the charge +4, +3, +2, +1, 0, −1, −2, −3 or −4. In each charge that it held, it also relaxed any new form among the lowest two that another learned potential found from those forms and 32 or more distortions. That search had two rounds, whose starts and forms are counted together, repeats included. The second had more and other distortions, and handed up to twice as many forms to r²SCAN. HSE06 relaxed the lowest of them and further starts, with the charge +2, +1, 0, −1, −2 or −3. Each charge's lowest state was then solved again, in every functional, with a free spin and a search for lower electronic states. A charge counts only if it stays at the defect. Its periodic images are removed by this study's own solution of Komsa and Pasquarello's model, with a Gaussian charge and a fitted dipole between layers of calculated permittivity, lined up at the far atoms. As a check, HSE06 relaxed each state again in a cell of twice the area, without that search. A layer's band edges are calculated apart, in the same functional on a k-mesh, and lined up by the potential at its inner atoms. They are the bulk material's, and lack a thin layer's confinement, though a monolayer's are those of the lone sheet. A crystal's have r²SCAN's shift from spin–orbit coupling, which nothing else has, and a glass's lie in the tails of its bands. No energy has vibrations or temperature.", "known_errors": "Against 10 measured levels of dangling bonds at Si and SiC under SiO₂, HSE06 was 0.58 eV off on average (28% of the gap). That failed our check, as it did no better between like cases than predicting no change. On Si its +1/0 levels were on average 0.31 eV too low (28%), and its 0/−1 levels 0.13 eV too high (12%). On SiC those of a C adatom over a second-layer C, which may not be the measured centre, were 2.01 eV too high (62%). Against 46 measured levels of main-group defects in bulk crystals, placed in the middle of such stacks' channels, HSE06 gave a value for 43, and was 0.13 eV off on average (7% of the gap). That missed our marks, but beat predicting no change between like cases. Against 24 measured levels of transition metals placed likewise, HSE06 was 0.18 eV off on average (13% of the gap). That passed our check. Against 9 measured levels in insulators, which are less surely assigned, HSE06 gave a value for 7, and was 0.54 eV off on average (8% of the insulator's calculated gap), mostly too low. That missed our marks, but beat predicting no change between like cases. Against 36 measured valence offsets at insulators, HSE06 was 0.73 eV off on average (36% of their size), mostly too low. That missed our marks, but beat predicting no change between like cases. HSE06's isotropic hyperfine couplings were a median of 22% from 9 measured ones. That missed our marks, but beat predicting no change between like cases. This stack's HSE06 barrier for holes from Si into amorphous SiO₂, as a mean over its interfaces, is 0.73 eV (16%) under the median of 4 laboratories' measurements. This stack's HSE06 barrier for electrons from the valence edge of Si into amorphous SiO₂, as a mean over its interfaces, is 0.51 eV (12%) under the median of 2 laboratories' measurements. A 4×4 k-mesh moved r²SCAN's formation energies of seven defects by up to 0.03 eV (about 1%) in a stack on Si that is 12 Å wide, and a Si vacancy's by 0.18 eV (about 5%) in one of 11 Å. The search for forms had one round unless the method says two, and it can miss a lower one, above all in a glass. After one round, a harder search put some charge over 0.1 eV lower in r²SCAN in 18 of 70 random defects, by 0.55 eV on average (19% of those formation energies) and up to 1.3. After two, a third round did so in 8 of 50 others, by 0.47 eV on average (23% of those formation energies) and up to 1.0. A state with fewer than two unpaired electrons had our DFT code's light search for lower electronic states, and its standard one lowered none of 180 such states. In 139 defects, VASP's r²SCAN levels on the same structures differed by 0.02 eV on average (0.8% of the first layer's HSE06 gap).", "notes": ["A cell of twice the area moves HSE06's energy of charge +2 by -0.20 eV, so the values aren't converged to better than that.", "At a level outside the gap of Si, one of the two charges would in time give its carrier to those bands. It stays at the defect here, since this thin cell's gap is wider or its own atoms hold it."], "conventions": "Edges, levels and orbitals count from each functional's own valence edge of Si, where that layer comes nearest to the defect. A formation energy has the Fermi level there, and exchanges atoms with hcp Ti. A solid element has its r²SCAN structure, a dense k-mesh, and no spin unless it's Cr, Mn, Fe, Co or Ni. A hybrid's energy for a metal is a doubtful zero, as the program often warned there of an unstable state, and its search lowered Co and Ni by 0.1 to 0.3 eV an atom. Atoms keep their numbers in the clean stack. The near atoms' places count from the defect's centre, with z across the layers. Each is at its periodic image nearest that, so a bond may cross the cell's edge. An IAO charge is an atom's charge in our DFT code's intrinsic atomic orbitals. A distortion includes any shift of whole layers against each other, which so small a cell can exaggerate.", "band_edges_eV": {"HSE06": {"Si": {"valence": 0.0, "conduction": 1.13}, "amorphous SiO₂": {"valence": -3.76, "conduction": 3.71}}, "HISS": {"Si": {"valence": 0.0, "conduction": 1.41}, "amorphous SiO₂": {"valence": -4.24, "conduction": 4.3}}, "TASK": {"Si": {"valence": 0.0, "conduction": 1.0}, "amorphous SiO₂": {"valence": -3.48, "conduction": 5.02}}, "r²SCAN": {"Si": {"valence": 0.0, "conduction": 0.76}, "amorphous SiO₂": {"valence": -3.16, "conduction": 3.2}}, "G₀W₀ from HSE06, in the bulk crystal, on HSE06's scale, with no like correction to the defect's levels": {"known_error": "G₀W₀'s edges aren't shown to be better than the hybrids'. It has no vertex terms or vibrations, its gap of Si is 1.41 eV, or 26% over the 1.12 measured at room temperature, and a start from r²SCAN made seven crystals' gaps 6 to 15% narrower.", "Si": {"valence": -0.55, "conduction": 0.86}}}, "lowest held charges as the Fermi level rises through the gap of Si": {"HSE06": ["+1", "−1"], "HISS": ["+1", "−1"], "TASK": ["+1", "0"], "r²SCAN": ["+1", "0", "−1"]}, "charge_transition_levels": [{"charges": "+2/+1", "eV": {"HSE06": -0.88, "HISS": -1.1, "TASK": -1.13, "r²SCAN": -0.82}, "against Si": {"under the valence edge": ["HSE06", "HISS", "TASK", "r²SCAN"]}, "in_HSE06": {"both_charges_can_be_the_lowest": true, "mass_weighted_distortion_angstrom_root_u": 8.0, "note": "The two charges differ in their bonds, so the distortion and any relaxation energy include that rebonding, which may have a barrier.", "from the edges of Si, eV": {"over_valence": -0.88, "under_conduction": 2.01}, "from the edges of amorphous SiO₂, eV": {"over_valence": 2.88, "under_conduction": 4.59}, "at the fixed atoms of charge +2": {"vertical_level_eV": -0.02, "relaxation_energy_eV": 0.86}, "eV in a cell of twice the area": -0.82}}, {"charges": "+1/0", "eV": {"HSE06": 0.94, "HISS": 1.53, "TASK": 0.45, "r²SCAN": 0.44}, "against Si": {"in the gap": ["HSE06", "TASK", "r²SCAN"], "over the conduction edge": ["HISS"]}, "in_HSE06": {"both_charges_can_be_the_lowest": false, "mass_weighted_distortion_angstrom_root_u": 12.2, "note": "The two charges differ in their bonds, so the distortion and any relaxation energy include that rebonding, which may have a barrier.", "from the edges of Si, eV": {"over_valence": 0.94, "under_conduction": 0.19}, "from the edges of amorphous SiO₂, eV": {"over_valence": 4.7, "under_conduction": 2.77}, "eV in a cell of twice the area": 0.99}}, {"charges": "+1/−1", "eV": {"HSE06": 0.84, "HISS": 1.05, "TASK": 0.76, "r²SCAN": 0.6}, "against Si": {"in the gap": ["HSE06", "HISS", "TASK", "r²SCAN"]}, "in_HSE06": {"both_charges_can_be_the_lowest": true, "mass_weighted_distortion_angstrom_root_u": 9.3, "note": "The two charges differ in their bonds, so the distortion and any relaxation energy include that rebonding, which may have a barrier.", "from the edges of Si, eV": {"over_valence": 0.84, "under_conduction": 0.29}, "from the edges of amorphous SiO₂, eV": {"over_valence": 4.6, "under_conduction": 2.87}, "eV in a cell of twice the area": 0.89}}, {"charges": "0/−1", "eV": {"HSE06": 0.74, "HISS": 0.57, "TASK": 1.08, "r²SCAN": 0.75}, "against Si": {"in the gap": ["HSE06", "HISS", "r²SCAN"], "over the conduction edge": ["TASK"]}, "in_HSE06": {"both_charges_can_be_the_lowest": false, "mass_weighted_distortion_angstrom_root_u": 10.1, "note": "The two charges differ in their bonds, so the distortion and any relaxation energy include that rebonding, which may have a barrier.", "from the edges of Si, eV": {"over_valence": 0.74, "under_conduction": 0.39}, "from the edges of amorphous SiO₂, eV": {"over_valence": 4.5, "under_conduction": 2.97}, "at the fixed atoms of charge 0": {"vertical_level_eV": 1.2, "relaxation_energy_eV": 0.46}, "at the fixed atoms of charge −1": {"vertical_level_eV": 0.69, "relaxation_energy_eV": 0.05}, "eV in a cell of twice the area": 0.8}}], "U = E(q+1) + E(q−1) − 2E(q), in eV, by q": {"+1": {"HSE06": 1.82, "HISS": 2.63, "TASK": 1.57, "r²SCAN": 1.26}, "0": {"HSE06": -0.19, "HISS": -0.97, "TASK": 0.64, "r²SCAN": 0.31}}, "charge_states": [{"charge": "+2", "formation_energy_eV": {"HSE06": -0.04, "HISS": -0.49, "r²SCAN": 0.32}, "in_HSE06": {"net_spin_moment_mu_B": 0, "atoms": [{"atom": "Ti258", "bonds_angstrom": {"O256": 1.73, "O183": 1.822, "O215": 2.01, "Si120": 2.597}, "bond_angles_degrees": [88.8, 95.9, 111.7, 116.2, 117.7, 122.0], "iao_charge": 1.38}, {"atom": "Si120", "bonds_angstrom": {"Si5": 2.311, "Si109": 2.317, "Si107": 2.392, "Ti258": 2.597}, "bond_angles_degrees": [93.1, 103.3, 110.7, 111.1, 112.1, 123.5], "iao_charge": -0.28, "iao_charge_in_the_clean_stack": 0.48}, {"atom": "O256", "bonds_angstrom": {"Si115": 1.697, "Ti258": 1.73}, "bond_angles_degrees": [161.7], "iao_charge": -0.7, "iao_charge_in_the_clean_stack": -0.87}, {"atom": "Si166", "bonds_angstrom": {"Si119": 2.297, "Si118": 2.298, "Si147": 2.382}, "bond_angles_degrees": [112.6, 113.7, 119.8], "iao_charge": 0.28, "iao_charge_in_the_clean_stack": 0.59}, {"atom": "O183", "bonds_angstrom": {"Si161": 1.648, "Ti258": 1.822}, "bond_angles_degrees": [144.3], "iao_charge": -0.84, "iao_charge_in_the_clean_stack": -0.89}], "new_bonds_angstrom": {"Si120–Ti258": 2.6, "O183–Ti258": 1.82, "O215–Ti258": 2.01, "O256–Ti258": 1.73}, "broken_bonds_angstrom": {"Si120–O256": 3.09, "Si166–O183": 3.16}, "largest_move_of_a_host_atom_angstrom": {"within 5 Å": 1.25, "beyond": 0.91}, "localised_orbitals": [{"eV": -0.07, "spin": "both", "filling": 0.0, "share_on_the_near_atoms": 0.47, "largest_shares": {"Si166": 0.41}}, {"eV": 0.41, "spin": "both", "filling": 0.0, "share_on_the_near_atoms": 0.9, "largest_shares": {"Ti258": 0.69}}, {"eV": 0.86, "spin": "both", "filling": 0.0, "share_on_the_near_atoms": 0.73, "largest_shares": {"Ti258": 0.51, "O256": 0.08}}], "included_correction_for_periodic_images_eV": 0.35, "near_atoms_angstrom": {"Ti258": [-0.17, 1.15, 0.56], "O183": [0.28, -0.44, 1.33], "O256": [-1.65, 1.21, -0.33], "Si120": [1.07, 2.06, -1.53], "Si166": [0.67, -2.75, -0.8], "Si161": [0.19, -1.33, 2.72], "Si119": [2.32, -1.42, -1.68], "O215": [0.09, 2.78, 1.7], "Si115": [-2.8, 1.0, -1.56], "Si109": [1.58, 0.36, -3.01], "Si118": [-1.45, -2.67, -1.67], "O238": [3.5, 0.91, 0.25], "Si106": [-2.07, -0.79, -2.93], "O224": [-0.72, -2.66, 2.49], "O255": [-3.36, -1.53, 0.46], "Si5": [3.05, 2.37, -0.37], "O234": [-2.44, 2.34, 2.32], "Si107": [0.4, 4.03, -2.7], "Si147": [1.43, -4.96, -0.32]}}, "change of HSE06's formation energy in a cell of twice the area, eV": -0.2, "higher_forms_without_the_electronic_search": {"r²SCAN": [{"eV_higher": 0.32, "net_spin_moment_mu_B": 0, "new_bonds_angstrom": {"Si109–Ti258": 2.84, "Si119–Ti258": 2.89, "Si120–Ti258": 2.49, "O183–Ti258": 2.21, "O256–Ti258": 1.75}, "broken_bonds_angstrom": {"Si120–O256": 3.12}}, {"eV_higher": 0.75, "net_spin_moment_mu_B": 0, "new_bonds_angstrom": {"Si119–Ti258": 2.91, "Si166–Ti258": 2.53, "O183–Ti258": 1.82, "O189–Ti258": 2.21, "O191–Ti258": 2.13, "O238–Ti258": 2.17}, "broken_bonds_angstrom": {"Si166–O183": 2.97}}]}}, {"charge": "+1", "formation_energy_eV": {"HSE06": -0.92, "HISS": -1.59, "r²SCAN": -0.49}, "in_HSE06": {"net_spin_moment_mu_B": 1, "atoms": [{"atom": "Ti258", "bonds_angstrom": {"O256": 1.747, "O215": 2.141, "O183": 2.259, "Si120": 2.622}, "bond_angles_degrees": [87.6, 89.9, 109.4, 111.9, 120.8, 128.6], "iao_charge": 1.23}, {"atom": "Si120", "bonds_angstrom": {"Si5": 2.309, "Si109": 2.316, "Si107": 2.393, "Ti258": 2.622}, "bond_angles_degrees": [94.2, 100.3, 107.6, 110.1, 110.1, 129.8], "iao_charge": -0.33, "iao_charge_in_the_clean_stack": 0.48}, {"atom": "O256", "bonds_angstrom": {"Si115": 1.677, "Ti258": 1.747}, "bond_angles_degrees": [160.8], "iao_charge": -0.73, "iao_charge_in_the_clean_stack": -0.87}], "new_bonds_angstrom": {"Si120–Ti258": 2.62, "O183–Ti258": 2.26, "O215–Ti258": 2.14, "O256–Ti258": 1.75}, "broken_bonds_angstrom": {"Si120–O256": 3.09}, "largest_move_of_a_host_atom_angstrom": {"within 5 Å": 1.17, "beyond": 0.42}, "hirshfeld_spins": {"Ti258": 0.95}, "hyperfine_couplings_MHz": [{"atom": "Ti258", "isotope": "Ti-47", "isotropic": 11.9, "principal_values": [-8.0, 4.0, 39.6]}, {"atom": "Si109", "isotope": "Si-29", "isotropic": -17.2, "principal_values": [-19.9, -16.0, -15.7]}, {"atom": "O256", "isotope": "O-17", "isotropic": 14.7, "principal_values": [9.4, 15.8, 19.0]}, {"atom": "Si166", "isotope": "Si-29", "isotropic": -6.2, "principal_values": [-7.0, -6.1, -5.6]}], "localised_orbitals": [{"eV": 1.59, "spin": "up", "filling": 0.0, "share_on_the_near_atoms": 0.46, "largest_shares": {"Ti258": 0.33}}], "included_correction_for_periodic_images_eV": 0.13, "near_atoms_angstrom": {"Ti258": [-0.18, 0.92, 0.57], "O183": [0.28, -1.22, 1.1], "O256": [-1.68, 1.07, -0.31], "Si166": [0.54, -2.33, -0.31], "Si120": [0.99, 2.08, -1.47], "Si119": [2.2, -1.39, -1.66], "Si161": [0.11, -1.69, 2.71], "O215": [0.13, 2.69, 1.74], "Si115": [-2.81, 0.97, -1.55], "Si118": [-1.42, -2.61, -1.58], "Si109": [1.56, 0.43, -2.99], "O238": [3.47, 0.89, 0.25], "Si106": [-2.09, -0.8, -2.92], "Si5": [3.01, 2.35, -0.37], "O255": [-3.45, -1.62, 0.59], "O234": [-2.46, 2.29, 2.27], "O224": [-0.85, -2.98, 2.75], "Si107": [0.42, 4.1, -2.63]}}, "change of HSE06's formation energy in a cell of twice the area, eV": -0.14, "higher_forms_without_the_electronic_search": {"r²SCAN": [{"eV_higher": 0.36, "net_spin_moment_mu_B": 1, "new_bonds_angstrom": {"Si120–Ti258": 2.59, "O183–Ti258": 1.82, "O215–Ti258": 2.02, "O256–Ti258": 1.74}, "broken_bonds_angstrom": {"Si120–O256": 3.12, "Si166–O183": 3.0}}, {"eV_higher": 0.55, "net_spin_moment_mu_B": 1, "new_bonds_angstrom": {"Si119–Ti258": 3.07, "Si120–Ti258": 2.53, "O183–Ti258": 2.22, "O256–Ti258": 1.77}, "broken_bonds_angstrom": {"Si120–O256": 3.18}}, {"eV_higher": 0.71, "net_spin_moment_mu_B": 1, "new_bonds_angstrom": {"Si119–Ti258": 3.01, "Si120–Ti258": 2.65, "Si166–Ti258": 2.68, "O183–Ti258": 1.8, "O256–Ti258": 1.78}, "broken_bonds_angstrom": {"Si120–O256": 3.13, "Si166–O183": 3.13}}, {"eV_higher": 1.11, "net_spin_moment_mu_B": 1, "new_bonds_angstrom": {"Si120–Ti258": 2.64, "Si126–H134": 1.53, "O183–Ti258": 2.31, "O215–Ti258": 2.13, "O256–Ti258": 1.76}, "broken_bonds_angstrom": {"Si120–O256": 3.09, "Si126–Si133": 3.49, "Si133–H134": 2.2}}]}}, {"charge": "0", "formation_energy_eV": {"HSE06": 0.01, "HISS": -0.06, "r²SCAN": -0.05}, "in_HSE06": {"net_spin_moment_mu_B": 0, "atoms": [{"atom": "Ti258", "bonds_angstrom": {"O256": 1.778, "O183": 1.783, "Si166": 2.565, "Si120": 2.7}, "bond_angles_degrees": [86.2, 91.8, 116.5, 119.7, 121.4, 124.4], "iao_charge": 1.25}, {"atom": "Si120", "bonds_angstrom": {"Si5": 2.304, "Si109": 2.314, "Si107": 2.407, "Ti258": 2.7}, "bond_angles_degrees": [88.3, 99.1, 103.1, 108.1, 109.4, 142.2], "iao_charge": -0.35, "iao_charge_in_the_clean_stack": 0.48}, {"atom": "O256", "bonds_angstrom": {"Si115": 1.67, "Ti258": 1.778}, "bond_angles_degrees": [145.6], "iao_charge": -0.76, "iao_charge_in_the_clean_stack": -0.87}, {"atom": "Si166", "bonds_angstrom": {"Si118": 2.33, "Si119": 2.363, "Si147": 2.431, "Ti258": 2.565}, "bond_angles_degrees": [79.9, 92.6, 102.4, 104.6, 111.3, 160.2], "iao_charge": -0.25, "iao_charge_in_the_clean_stack": 0.59}, {"atom": "O183", "bonds_angstrom": {"Si161": 1.62, "Ti258": 1.783}, "bond_angles_degrees": [144.0], "iao_charge": -0.79, "iao_charge_in_the_clean_stack": -0.89}], "new_bonds_angstrom": {"Si120–Ti258": 2.7, "Si166–Ti258": 2.56, "O183–Ti258": 1.78, "O256–Ti258": 1.78}, "broken_bonds_angstrom": {"Si120–O256": 3.13, "Si166–O183": 3.17}, "largest_move_of_a_host_atom_angstrom": {"within 5 Å": 1.54, "beyond": 0.78}, "included_correction_for_periodic_images_eV": 0.0, "near_atoms_angstrom": {"Ti258": [0.0, 0.0, 0.0], "O256": [-1.59, 0.68, -0.4], "O183": [0.35, -0.24, 1.73], "Si166": [0.5, -2.46, -0.53], "Si120": [1.03, 2.0, -1.5], "Si119": [2.22, -1.41, -1.76], "Si161": [0.23, -1.3, 2.96], "Si115": [-2.77, 0.85, -1.57], "O215": [0.14, 2.91, 1.9], "Si109": [1.61, 0.42, -3.08], "Si118": [-1.44, -2.69, -1.81], "O238": [3.51, 0.89, 0.23], "O224": [-0.74, -2.58, 2.7], "O255": [-3.41, -1.62, 0.5], "Si106": [-2.11, -0.84, -3.06], "Si5": [2.99, 2.34, -0.35], "O234": [-2.43, 2.25, 2.25], "Si107": [0.41, 4.02, -2.65], "Si147": [1.34, -4.73, -0.29]}}, "change of HSE06's formation energy in a cell of twice the area, eV": -0.09, "higher_forms_without_the_electronic_search": {"HSE06": [{"eV_higher": 0.17, "net_spin_moment_mu_B": 0, "new_bonds_angstrom": {"Si115–Ti258": 2.69, "Si118–Ti258": 3.12, "Si166–Ti258": 2.6, "O183–Ti258": 1.78, "O256–Ti258": 1.76}, "broken_bonds_angstrom": {"Si115–O256": 3.01, "Si166–O183": 3.21}}], "r²SCAN": [{"eV_higher": 0.13, "net_spin_moment_mu_B": 0, "new_bonds_angstrom": {"Si115–Ti258": 2.7, "Si118–Ti258": 3.11, "Si166–Ti258": 2.61, "O183–Ti258": 1.8, "O256–Ti258": 1.78}, "broken_bonds_angstrom": {"Si115–O256": 3.01, "Si166–O183": 3.22}}, {"eV_higher": 0.25, "net_spin_moment_mu_B": 0, "new_bonds_angstrom": {"Si120–Ti258": 2.56, "Si133–Ti258": 2.51, "O215–Ti258": 1.87, "O256–Ti258": 1.82}, "broken_bonds_angstrom": {"Si120–O256": 3.18, "Si133–O215": 2.83}}, {"eV_higher": 0.34, "net_spin_moment_mu_B": 2, "new_bonds_angstrom": {"Si120–Ti258": 2.59, "O183–Ti258": 2.29, "O215–Ti258": 2.24, "O256–Ti258": 1.85}, "broken_bonds_angstrom": {"Si120–O256": 3.24}}, {"eV_higher": 0.77, "net_spin_moment_mu_B": 2, "new_bonds_angstrom": {"Si120–Ti258": 2.56, "Si133–Ti258": 2.68, "O215–Ti258": 1.91, "O256–Ti258": 1.83}, "broken_bonds_angstrom": {"Si120–O256": 3.19, "Si133–O215": 2.62}}, {"eV_higher": 0.87, "net_spin_moment_mu_B": 0, "new_bonds_angstrom": {"Si120–Ti258": 2.53, "O183–Ti258": 2.28, "O215–Ti258": 2.19, "O256–Ti258": 1.77}, "broken_bonds_angstrom": {"Si120–O256": 3.11}}, {"eV_higher": 2.26, "net_spin_moment_mu_B": 0, "new_bonds_angstrom": {"Si109–Ti258": 2.78, "Si119–Ti258": 2.45, "Si120–Ti258": 2.42, "O183–Ti258": 2.17, "O238–Ti258": 2.16}}]}}, {"charge": "−1", "formation_energy_eV": {"HSE06": 0.75, "HISS": 0.51, "r²SCAN": 0.7}, "in_HSE06": {"net_spin_moment_mu_B": 1, "atoms": [{"atom": "Ti258", "bonds_angstrom": {"O256": 1.796, "O183": 1.846, "O215": 2.146, "Si120": 2.631}, "bond_angles_degrees": [88.0, 94.1, 102.0, 108.3, 128.8, 130.0], "iao_charge": 1.26}, {"atom": "Si120", "bonds_angstrom": {"Si5": 2.295, "Si109": 2.316, "Si107": 2.369, "Ti258": 2.631}, "bond_angles_degrees": [93.8, 100.9, 109.7, 110.2, 112.1, 125.7], "iao_charge": -0.4, "iao_charge_in_the_clean_stack": 0.48}, {"atom": "O256", "bonds_angstrom": {"Si115": 1.644, "Ti258": 1.796}, "bond_angles_degrees": [154.2], "iao_charge": -0.83, "iao_charge_in_the_clean_stack": -0.87}, {"atom": "Si166", "bonds_angstrom": {"Si119": 2.348, "Si118": 2.358, "Si147": 2.383}, "bond_angles_degrees": [99.7, 100.4, 101.1], "iao_charge": -0.3, "iao_charge_in_the_clean_stack": 0.59}, {"atom": "O183", "bonds_angstrom": {"Si161": 1.599, "Ti258": 1.846}, "bond_angles_degrees": [158.1], "iao_charge": -0.9, "iao_charge_in_the_clean_stack": -0.89}], "new_bonds_angstrom": {"Si120–Ti258": 2.63, "O183–Ti258": 1.85, "O215–Ti258": 2.15, "O256–Ti258": 1.8}, "broken_bonds_angstrom": {"Si120–O256": 3.13, "Si166–O183": 3.02}, "largest_move_of_a_host_atom_angstrom": {"within 5 Å": 1.53, "beyond": 0.71}, "hirshfeld_spins": {"Ti258": 0.91}, "hyperfine_couplings_MHz": [{"atom": "Ti258", "isotope": "Ti-47", "isotropic": 18.2, "principal_values": [3.1, 4.0, 47.6]}, {"atom": "Si120", "isotope": "Si-29", "isotropic": 40.8, "principal_values": [38.3, 40.0, 44.0]}, {"atom": "Si109", "isotope": "Si-29", "isotropic": -17.3, "principal_values": [-19.4, -16.3, -16.1]}, {"atom": "O234", "isotope": "O-17", "isotropic": -4.1, "principal_values": [-5.8, -3.4, -3.3]}], "localised_orbitals": [{"eV": -0.32, "spin": "up", "filling": 1.0, "share_on_the_near_atoms": 0.39, "largest_shares": {"Ti258": 0.28}}, {"eV": 0.73, "spin": "down", "filling": 1.0, "share_on_the_near_atoms": 0.48, "largest_shares": {"Si166": 0.4}}, {"eV": 0.74, "spin": "up", "filling": 1.0, "share_on_the_near_atoms": 0.48, "largest_shares": {"Si166": 0.4, "Si147": 0.06}}], "included_correction_for_periodic_images_eV": 0.01, "near_atoms_angstrom": {"Ti258": [-0.23, 1.09, 0.55], "O183": [0.31, -0.26, 1.69], "O256": [-1.77, 1.28, -0.35], "Si166": [0.62, -2.57, -0.22], "Si120": [1.02, 2.06, -1.55], "Si119": [2.16, -1.51, -1.64], "Si161": [0.22, -1.31, 2.89], "O215": [0.08, 2.85, 1.74], "Si115": [-2.81, 0.99, -1.59], "Si118": [-1.28, -2.68, -1.6], "Si109": [1.6, 0.34, -2.99], "O238": [3.49, 0.93, 0.19], "Si106": [-2.03, -0.84, -2.89], "O255": [-3.39, -1.54, 0.44], "Si5": [3.0, 2.37, -0.43], "O224": [-0.79, -2.58, 2.76], "O234": [-2.43, 2.36, 2.35], "Si107": [0.43, 4.04, -2.72], "Si147": [1.41, -4.81, -0.39]}}, "change of HSE06's formation energy in a cell of twice the area, eV": -0.02, "higher_forms_without_the_electronic_search": {"HSE06": [{"eV_higher": 0.11, "net_spin_moment_mu_B": 1, "new_bonds_angstrom": {"Si120–Ti258": 2.72, "Si166–Ti258": 2.78, "O183–Ti258": 1.84, "O256–Ti258": 1.83}, "broken_bonds_angstrom": {"Si120–O256": 3.15, "Si166–O183": 3.15}}], "r²SCAN": [{"eV_higher": 0.09, "net_spin_moment_mu_B": 1, "new_bonds_angstrom": {"Si120–Ti258": 2.71, "Si166–Ti258": 2.76, "O183–Ti258": 1.85, "O256–Ti258": 1.84}, "broken_bonds_angstrom": {"Si120–O256": 3.16, "Si166–O183": 3.13}}, {"eV_higher": 0.4, "net_spin_moment_mu_B": 1, "new_bonds_angstrom": {"Si120–Ti258": 2.56, "Si133–Ti258": 2.48, "O215–Ti258": 1.89, "O256–Ti258": 1.87}, "broken_bonds_angstrom": {"Si120–O256": 3.21, "Si133–O215": 2.88}}, {"eV_higher": 0.46, "net_spin_moment_mu_B": 1, "new_bonds_angstrom": {"Si115–Ti258": 2.63, "O183–Ti258": 1.85, "O234–Ti258": 2.22, "O256–Ti258": 1.79}, "broken_bonds_angstrom": {"Si115–O256": 3.05, "Si166–O183": 3.04}}]}}], "charges_tried_and_not_held": {"HSE06": {"−2": "an electron lay in the stack's own empty states, wholly or in part", "−3": "an electron lay in the stack's own empty states, wholly or in part"}, "r²SCAN": {"+4": "a hole lay in the stack's own filled states, wholly or in part", "+3": "a hole lay in the stack's own filled states, wholly or in part", "−2": "an electron lay in the stack's own empty states, wholly or in part", "−3": "an electron lay in the stack's own empty states, wholly or in part", "−4": "an electron lay in the stack's own empty states, wholly or in part"}}, "agreement_of_the_functionals": {"formation_energies_of_one_sign": "2 of 4"}, "run_times": ["r²SCAN relaxation in our DFT code (257 atoms): 65 s on 16 vCPUs (AMD EPYC).", "search of the defect's forms with the learned potential PET-MAD, 2 runs (258 atoms): 548 to 792 s each on 16 vCPUs (AMD EPYC).", "r²SCAN single point with a search for lower states in our DFT code, 2 runs (257 to 258 atoms): 113 to 1,928 s each on 16 vCPUs (AMD EPYC, Intel Xeon 6975P-C).", "r²SCAN rough single points on the proposed forms in our DFT code, 8 runs (258 atoms): 136 to 203 s each on 16 vCPUs (AMD EPYC 9755, Intel Xeon 6975P-C).", "r²SCAN relaxation in our DFT code, 72 runs (257 to 258 atoms): 12 to 33 s each on one H100.", "relaxations with a learned potential, and not DFT, 10 runs (258 atoms): 5 to 18 s each on one shared H100.", "r²SCAN single point with a search for lower states in our DFT code, 14 runs (258 atoms): 18 to 51 s each on one H100.", "HSE06 relaxation in our DFT code (257 atoms): 22 s on one H200.", "HSE06 single point with a search for lower states in our DFT code (257 atoms): 37 s on one H200.", "HSE06 relaxation in our DFT code, 13 runs (258 to 515 atoms): 17 to 98 s each on one H100.", "HSE06 single point with a search for lower states in our DFT code, 8 runs (258 atoms): 42 to 120 s each on one H100.", "HISS single point with a search for lower states in our DFT code, 4 runs (258 atoms): 73 to 116 s each on one H100.", "HISS single point with a search for lower states in our DFT code (257 atoms): 46 s on one H200.", "TASK single point with a search for lower states in our DFT code, 4 runs (258 atoms): 17 to 18 s each on one H100.", "TASK single point with a search for lower states in our DFT code (257 atoms): 122 s on 16 vCPUs (AMD EPYC).", "HSE06 relaxation in our DFT code (514 atoms): 777 s on 60 vCPUs (Intel Xeon)."]}